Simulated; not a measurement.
{"formula": "YBe2B4O8(BO3)", "space_group": "Pna2_1", "property": "band gap under pressure", "method": {"name": "r²SCAN, from cells of slightly less and more volume with the shape and atoms relaxed, at 0 K", "program": "dft", "known_error": "In our tests of r²SCAN on nine mostly stiff crystals without moments, the gap's dE/d ln V was on average 1.0 eV from the measured one and its dE/dP 7 meV per GPa, though a soft crystal's error per GPa can be many times that."}, "notes": ["The remaining notes are on the crystal's structure and ground state.", "The gap in r²SCAN is typically 20 to 30% too narrow, by our tests."], "values": {"gap_slope_with_pressure_meV_per_GPa": 23.4, "gap_slope_with_log_volume_eV": -2.68, "least_direct_gap_slope_with_log_volume_eV": -2.66, "hydrostatic_bulk_modulus_GPa": 114}, "structure": {"cell": {"a": 25.601, "b": 4.331, "c": 6.664}, "sites": [["Y", "4a", 0.0805, 0.1363, -0.0005], ["Be", "4a", 0.2067, 0.3364, 0.1381], ["Be", "4a", 0.2092, 0.8339, 0.9144], ["B", "4a", 0.002, 0.4634, 0.4078], ["B", "4a", 0.0566, 0.9754, 0.4282], ["B", "4a", 0.1292, 0.8552, 0.658], ["B", "4a", 0.1303, 0.6268, 0.3273], ["B", "4a", 0.2483, 0.8219, 0.2789], ["O", "4a", 0.0094, 0.78, 0.4399], ["O", "4a", 0.0429, 0.2785, 0.3472], ["O", "4a", 0.0474, 0.6296, 0.9399], ["O", "4a", 0.0827, 0.0083, 0.6217], ["O", "4a", 0.0924, 0.8441, 0.2797], ["O", "4a", 0.146, 0.4211, 0.1882], ["O", "4a", 0.1502, 0.6493, 0.5213], ["O", "4a", 0.1504, 0.9158, 0.8399], ["O", "4a", 0.2166, 0.9711, 0.1437], ["O", "4a", 0.2204, 0.4721, 0.9125], ["O", "4a", 0.248, 0.5069, 0.28]], "relaxed_in": "r²SCAN", "starting_structure": "a measured one from the Crystallography Open Database"}, "ground_state": {"method": "r²SCAN", "program": "dft", "energy_above_hull_meV_per_atom": 0, "band_gap_eV": 6.0, "magnetic_order": "none"}, "notes_on_the_results": {"notes": ["With 2% less and more volume (steps of 0.02 in ln V), and the shape and atoms relaxed, the pressure changes by +2.38 and −2.20 GPa, which is a bulk modulus of 114 GPa. Each 1% of volume changes a by 0.31%, b by 0.26% and c by 0.43%.", "The r²SCAN gap changes by +54 meV when squeezed and by −53 meV when stretched, so dE/d ln V is −2.68 eV and dE/dP is 23.4 meV per GPa.", "The least direct gap changes by +53 meV when squeezed and by −53 meV when stretched, so its dE/d ln V is −2.66 eV and its dE/dP is 23.3 meV per GPa."]}, "run_times": {"this_property": ["r²SCAN relaxation in a fixed cell, 6 runs (76 atoms, 48 k-points): from 63 s (4 steps) to 3.8 min (7 steps) on 16 vCPUs (Intel Xeon), summing to 12 min.", "r²SCAN single point with band energies, 3 runs (76 atoms, 18 k-points, bands at 38 k-points): 39 to 55 s each on 16 vCPUs (Intel Xeon), summing to 2.4 min.", "Together these used 3.8 vCPU-hours."]}}